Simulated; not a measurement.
{"formula": "BaMgSn", "space_group": "P4/nmm", "property": "relaxed structure and formation energy", "method": {"name": "r²SCAN", "program": "dft", "known_error": "On alloys and other crystals with few anions or none in our tests, it missed measured formation enthalpies by 0.05 eV per atom and volumes by 1.5% on average. Its competing phases and elements may have used one too. Put on one zero, their energies agreed within 0.13 meV per atom in nine of ten, but about one magnetic run in fifty ended in another state."}, "notes": ["A learned potential took the relaxation's first steps, and DFT finished it. No distortion of lower symmetry was looked for, except any that an order of spins or orbitals brings, so the crystal may be unstable against one.", "The values with spin–orbit coupling rest on a further run, with no atom moved. All the others leave it out.", "The hull is built from a list of measured and predicted phases of these elements, in the same method. Most of those were relaxed by a learned potential and then loosely by DFT, which in a few left the potential's cell as it was.", "The states at the Fermi level are averaged over about 0.1 eV.", "The formation energy is relative to bcc Ba, hcp Mg and grey Sn.", "r²SCAN puts grey tin, the reference for Sn, about 0.1 eV per atom too far below white tin, the metal (against the real difference in Mehl et al., arXiv:2010.07168). So a metal's formation energy can be about 0.1 eV too high for each Sn atom, as our fit to measured intermetallics also finds, with a wide scatter. That changes its energy above the hull only where elemental Sn is a competing phase."], "values": {"formation_energy_eV_per_atom": -0.699, "energy_above_hull_meV_per_atom": 0, "cohesive_energy_eV_per_atom": 3.03, "band_gap_eV": 0.0, "states_at_fermi_level_per_eV_per_atom": 0.09, "unenhanced_sommerfeld_coefficient_mJ_per_K2_per_mol_of_atoms": 0.2, "density_g_per_cm3": 4.67, "volume_Å3_per_atom": 33.26, "magnetic_order": "none", "formation_energy_with_spin_orbit_eV_per_atom": -0.701, "band_gap_with_spin_orbit_eV": 0.0, "states_at_fermi_level_with_spin_orbit_per_eV_per_atom": 0.07, "dimensions_of_bonding": 3, "is_polar": false, "nearest_neighbours_Å": {"Mg–Sn": 3.01, "Ba–Sn": 3.63}, "neighbours": {"Ba": "5 Sn (4 at 3.63 and 1 at 3.74 Å), 4 Mg at 3.67 Å and 4 Ba at 4.45 Å [1 more Sn at 4.44 Å]", "Mg": "4 Sn at 3.01 Å, 4 Mg at 3.49 Å and 4 Ba at 3.67 Å", "Sn": "4 Mg at 3.01 Å and 5 Ba (4 at 3.63 and 1 at 3.74 Å) [1 more Ba at 4.44 Å]"}, "lowest_mixture_of_other_formulas": [{"formula": "Ba3Mg4Sn4", "space_group": "Immm", "share_of_atoms": 0.749, "formation_energy_eV_per_atom": -0.62, "structure_is_from": "Alexandria"}, {"formula": "Ba2Sn", "space_group": "Pnma", "share_of_atoms": 0.183, "formation_energy_eV_per_atom": -0.769, "structure_is_from": "the Materials Project"}, {"formula": "Ba2Mg17", "space_group": "R-3m", "share_of_atoms": 0.068, "formation_energy_eV_per_atom": -0.068, "structure_is_from": "the Materials Project"}], "energy_above_that_mixture_meV_per_atom": -89}, "structure": {"origin_choice": 2, "cell": {"a": 4.938, "c": 8.185}, "sites": [["Ba", "2c", 0.25, 0.25, 0.3315], ["Mg", "2a", 0.75, 0.25, 0], ["Sn", "2c", 0.25, 0.25, 0.789]], "relaxed_in": "r²SCAN", "before_relaxation": {"source": "a calculated one from the Alexandria database", "space_group": "P4/nmm", "origin_choice": 2, "cell": {"a": 4.957, "c": 8.202}, "sites": [["Ba", "2c", 0.25, 0.25, 0.3301], ["Mg", "2a", 0.75, 0.25, 0], ["Sn", "2c", 0.25, 0.25, 0.7868]]}}, "notes_on_the_results": {"notes": ["Learned potentials relaxed some other structures of this formula and put them higher, and DFT didn't calculate them, so one may still be lower. Of those with another symmetry than this one, the nearest are in space groups Pnma and P6_3/mmc, and are estimated to lie about 25 and 70 meV per atom higher.", "The relaxed crystal is itself among the listed phases.", "No moments survive from a start with parallel spins.", "It has no gap, as the valence and conduction bands overlap, by at least 0.43 eV.", "With spin–orbit coupling it has no gap, as the valence and conduction bands overlap by at least 0.21 eV. Without it there is none, as they overlap by at least 0.43 eV. The two overlaps come from different k-points, so a change in them needn't all be the coupling's."]}, "run_times": {"relaxation_and_ground_state": ["The learned potential PET-MAD, first guess at the structure, which DFT may not use (6 atoms): 11 s on 4 vCPUs (Intel Xeon).", "r²SCAN single point, 4 runs (6 atoms): from 7 s (150 k-points, light settings) to 14 s (432 k-points) on 4 vCPUs (AMD EPYC), summing to 45 s.", "r²SCAN relaxation (6 atoms, 192 k-points, 5 steps): 17 s on 4 vCPUs (AMD EPYC).", "r²SCAN single point with band energies, 3 runs (6 atoms, 216 k-points): from 12 s (bands at 20 k-points) to 22 s (bands at 121 k-points) on 4 vCPUs (AMD EPYC), summing to 48 s.", "r²SCAN single point with band energies (6 atoms, 216 k-points, bands at 366 k-points): 10 s on 16 vCPUs (AMD EPYC).", "r²SCAN single point with density of states (6 atoms, 108 k-points, 864-point k-mesh for the density of states): 16 s on 4 vCPUs (AMD EPYC).", "r²SCAN+SOC single point with density of states (6 atoms, 108 k-points, 864-point k-mesh for the density of states): 38 s on 16 vCPUs (AMD EPYC).", "r²SCAN+SOC single point with band energies (6 atoms, 108 k-points, bands at 14 k-points): 15 s on 4 vCPUs (AMD EPYC).", "Together these used 23 vCPU-minutes."]}}